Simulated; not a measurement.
{"formula": "Mn2NiZn", "space_group": "P4mm", "property": "optical response and colour of a metal", "method": {"name": "r²SCAN", "program": "dft", "known_error": "In our tests on 21 metals, its reflectance near 633 nm missed the measured one by 4 percentage points in the median, but by 19 to 28 in copper, TiN and AuAl₂, and in an earlier test by 38 in VN."}, "notes": ["The spectrum is that of independent particles, without local fields or spin–orbit coupling. The free electrons' damping isn't calculated, but taken as 0.1 eV. The transitions between bands are smeared by 0.1 eV, and their lifetimes, which would smooth peaks and dips, are left out.", "A reflectance is a flat surface's at normal incidence, and the colour is that of its mirror reflection in daylight. They and ε are means over polarisations. The film is free-standing and has that mean ε, and the sunlight is AM1.5G. The sphere is far smaller than the wavelength, and a value for a range is a mean over photon energy. The dip is the lowest clear local minimum from 390 to 750 nm, and its place is only rough.", "These are the figures of the magnetic order that is given, and can change much with that order. The plasma energy and colour can be far off if the moments are false.", "The lowest plasmon is taken as the first energy at which ε₁ rises through zero with an ε₂ under 2, or under 5 if that zero is sharp. The strongest peak of energy loss can lie far higher. Over 8 eV ε₁ often grazes zero, so the plasmon can be many eV wide, and another zero could have counted. Its energy hasn't been tested against measurement.", "The remaining notes are on the crystal's structure and ground state.", "r²SCAN can give a metal moments that are too large, or that the real one lacks, and can choose the wrong order.", "r²SCAN's large moments on Mn made several metals' volumes over 5% too large in our tests."], "structure": {"cell": {"a": 3.071, "c": 5.501}, "sites": [["Mn", "1a", 0, 0, 0], ["Mn", "1b", 0.5, 0.5, 0.2537], ["Ni", "1a", 0, 0, 0.497], ["Zn", "1b", 0.5, 0.5, 0.7268]], "relaxed_in": "r²SCAN", "starting_structure": "a calculated one from the Alexandria database"}, "values": {"unscreened_plasma_energy_of_free_electrons_eV": 3.67, "least_unscreened_plasma_energy_over_polarisations_eV": 0.82, "polarisation_of_plasmon_and_onset": "across c", "lowest_plasmon_eV": 13.47, "interband_onset_eV": null, "reflectance_percent": {"450 nm": 55, "550 nm": 54, "633 nm": 51, "650 nm": 51}, "permittivity_at_633_nm": {"ε1": 7.0, "ε2": 22}, "dip_in_reflectance": {"wavelength_nm": 740, "reflectance_percent": 50}, "interband_ε2": {"0.5 eV": 22, "0.75 eV": 32, "1 eV": 21, "1.25 eV": 29, "1.5 eV": 23, "2 eV": 22, "3 eV": 19, "5 eV": 6.4}, "colour_CIELAB": {"L*": 78, "a*": -2, "b*": -2, "C*": 3}, "sunlight_absorbed_by_an_opaque_piece_percent": 44, "daylight_through_a_10_nm_film_percent": 19, "width_of_hyperbolic_range_eV": 0.35, "absorption_of_a_small_sphere_in_water_um2_per_um3": {"400 to 700 nm": 11, "700 to 1350 nm": 5.7}, "mean_interband_ε2_from_800_to_2500_nm": 26}, "ground_state": {"method": "r²SCAN", "program": "dft", "energy_above_hull_meV_per_atom": 23, "magnetic_order": "antiferromagnetic"}, "notes_on_the_results": {"notes": ["The free electrons' plasma energy is 3.67 eV (4.5 across c and 0.8 along c). The plasmon is given for light polarised across c, where the crystal conducts best. That polarisation's ε₁ first rises through zero at 1.19 eV, but with an ε₂ of 17 that is too damped to count as a plasmon. The lowest zero that is sharp, or has little loss, is the plasmon at 13.47 eV.", "For light polarised across c, the ε₂ of the transitions between bands is already over 1 at 0.3 eV, the lowest energy that is looked at, so no onset is given. A clear window, in which it stays under 1 just above the plasmon, is looked for only where the plasmon lies under 5 eV.", "At 633 nm, depending on the polarisation, it reflects 48% across c and 57% along c, a contrast of 9 points.", "The absorption of a small sphere of it in water has no strong, clear peak between 0.5 and 5 eV, but rises to 83 μm² per μm³ by 5 eV. The sphere's plasmon needs ε₁ near −3.5 and a small ε₂.", "From 0.3 eV, the lowest energy that is looked at, to 0.65 eV the crystal is hyperbolic: ε₁ is negative for one polarisation and positive for another, and in both larger in size than ε₂. The loss matters least at 0.48 eV, where ε is −87 + 45i across c and 46 + 16i along c. Its upper end is set by the negative ε₁, and just beyond it ε is −29 + 29i across c."]}, "run_times": {"this_property": ["r²SCAN single point with independent-particle optics (8 atoms, 864 k-points, 432-point k-mesh for the optics, 126 bands, k·p interpolation between the k-points, spin-polarised): 4.4 min on 4 vCPUs (Intel Xeon)."]}}